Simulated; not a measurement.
{"formula": "Co3SnTe5", "space_group": "P2/m", "property": "plasma frequency and Fermi velocity", "method": {"name": "r²SCAN", "program": "The DFT code and BoltzTraP2 26.3.1", "known_error": "In our tests on 28 metals, its plasma frequencies missed the measured ones by 13% in the median and were mostly too high, most of all in the magnets Fe and FeSn, at 1.7 and 2.6 times the measured."}, "notes": ["BoltzTraP2 interpolated the bands from 2873 irreducible k-points. The sums over the Fermi surface are at 300 K, without spin–orbit coupling. The plasma frequency is Drude's, unscreened. All electrons are taken to have one mean free path λ, which isn't calculated. Correlations that make electrons heavier are left out.", "These are the figures of the magnetic order that is given, and can change much with that order.", "The remaining notes are on the crystal's structure and ground state.", "r²SCAN can give a metal moments that are too large, or that the real one lacks, and can choose the wrong order.", "r²SCAN puts the magnetic metals Cr, Fe and Co too low in energy beside many of their compounds, so this crystal's energy above the hull may be too high."], "structure": {"cell": {"a": 6.268, "b": 3.879, "c": 15.941, "beta": 90.81}, "sites": [["Co", "1a", 0, 0, 0], ["Co", "1h", 0.5, 0.5, 0.5], ["Co", "2m", 0.0084, 0, 0.6648], ["Co", "2n", 0.4953, 0.5, 0.838], ["Sn", "2m", 0.3555, 0, 0.2575], ["Te", "2m", 0.3639, 0, 0.9257], ["Te", "2m", 0.3703, 0, 0.5938], ["Te", "2n", 0.1365, 0.5, 0.424], ["Te", "2n", 0.1421, 0.5, 0.0962], ["Te", "2n", 0.1454, 0.5, 0.7578]], "relaxed_in": "r²SCAN", "starting_structure": "a guess, made by putting other elements into another crystal's structure, and relaxing or resizing it with learned potentials"}, "values": {"plasma_frequency_eV": 2.17, "rms_fermi_velocity_1e5_m_per_s": 3.39, "resistivity_times_mean_free_path_1e-16_ohm_m2": 38.3, "lowest_plasma_frequency_eV": 1.73, "highest_plasma_frequency_eV": 2.78, "resistivity_times_mean_free_path_along_best_axis_1e-16_ohm_m2": 25.5, "resistivity_times_mean_free_path_along_worst_axis_1e-16_ohm_m2": 55.5, "spin_polarisation_of_current_percent": 59}, "ground_state": {"method": "r²SCAN", "program": "dft", "energy_above_hull_meV_per_atom": 22, "magnetic_order": "ferromagnetic"}, "notes_on_the_results": {"notes": ["The plasma frequency is 2.78 eV along b, 1.86 at 2° from a and 1.73 at 2° from the normal to the ab plane, with a root mean square of 2.17.", "The resistivity times λ is 25.5 × 10⁻¹⁶ Ω m² along b, 47.7 at 16° from a and 55.5 at 16° from the normal to the ab plane, with a harmonic mean of 38.3.", "The mean plasma frequency is 1.94 eV for the majority spin and 0.99 eV for the minority spin, which add in squares. In these sums the two spins have 0.30 and 0.04 states per eV and atom, with root-mean-square velocities of 3.22 and 4.40 × 10⁵ m/s. With one relaxation time, the current's spin polarisation is 59%, in favour of the majority spin."]}, "run_times": {"this_property": ["r²SCAN single point with band energies, 17 runs (18 atoms, 264 k-points, spin-polarised): from 90 s (bands at 410 k-points) to 4.2 min (bands at 320 k-points) on 16 vCPUs, summing to 37 min.", "BoltzTraP2, band interpolation and Boltzmann transport, 5 runs (18 atoms): from 3 s (16 bands, 59 irreducible k-points) to 45 s (17 bands, 2,873 irreducible k-points) on 4 vCPUs (Intel Xeon), summing to 62 s.", "Together these used 9.9 vCPU-hours."]}}